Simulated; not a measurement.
{"formula": "Ti3Pd4Al2", "space_group": "C2/m", "property": "relaxed structure and formation energy", "method": {"name": "r²SCAN", "program": "dft", "known_error": "On alloys and other crystals with few anions or none in our tests, it missed measured formation enthalpies by 0.05 eV per atom and volumes by 1.5% on average. Its competing phases and elements may have used any of our builds. Put on one zero, their energies agreed within 0.13 meV per atom in nine of ten, but about one magnetic run in fifty ended in another state."}, "notes": ["A learned potential took the relaxation's first steps, and DFT finished it. No distortion of lower symmetry was looked for, except any that an order of spins or orbitals brings, so the crystal may be unstable against one.", "The hull is built from a list of measured and predicted phases of these elements, in the same method. Most of those were relaxed by a learned potential and then loosely by DFT, which in a few left the potential's cell as it was.", "In our tests the cohesive energies of 22 transition metals missed by 0.4 eV per atom on average, and a compound carries its elements' errors in proportion.", "The states at the Fermi level are averaged over about 0.1 eV.", "A label such as Ti1 counts that element's sites, in the structure's order.", "The formation energy is relative to ω-Ti (lower in r²SCAN than its usual form), fcc Pd (ferromagnetic in r²SCAN, unlike the real metal; the moments lower that metal by about 10 meV per Pd atom) and fcc Al.", "Our list of phases has no other structure of this formula, so none was compared.", "r²SCAN can give a metal moments that are too large, or that the real one lacks, and can choose the wrong order."], "caution": "Some of these results are doubtful; see the notes after them.", "values": {"formation_energy_eV_per_atom": -0.697, "energy_above_hull_meV_per_atom": 10, "cohesive_energy_eV_per_atom": 4.88, "band_gap_eV": 0.0, "states_at_fermi_level_per_eV_per_atom": 0.54, "unenhanced_sommerfeld_coefficient_mJ_per_K2_per_mol_of_atoms": 1.26, "density_g_per_cm3": 7.58, "volume_Å3_per_atom": 15.17, "magnetic_order": "antiferromagnetic", "kind_of_order_is_decided_in_this_method": true, "net_moment_μB_per_formula_unit": 0.0, "dimensions_of_bonding": 3, "is_polar": false, "nearest_neighbours_Å": {"Pd–Al": 2.63, "Ti–Pd": 2.64}, "neighbours": {"Ti1": "8 Pd (4 at 2.64 and 4 at 2.70 Å) and 4 Al at 3.01 Å", "Ti2": "6 Pd (4 at 2.67 to 2.77 and 2 at 3.14 Å), 3 Ti (2 at 2.72 and 1 at 2.87 Å) and 3 Al (1 at 2.84 and 2 at 2.95 Å)", "Pd1": "3 Al (1 at 2.67 and 2 at 2.69 Å), 6 Ti (4 at 2.67 to 2.70 and 2 at 3.14 Å) and 3 Pd (1 at 2.83 and 2 at 3.03 Å)", "Pd2": "4 Al (1 at 2.63, 1 at 2.68 and 2 at 2.77 Å), 4 Ti (2 at 2.64, 1 at 2.70 and 1 at 2.77 Å) and 4 Pd (2 at 2.92 and 2 at 3.03 Å)", "Al": "7 Pd at 2.63 to 2.77 Å and 5 Ti (1 at 2.84, 2 at 2.95 and 2 at 3.01 Å)"}, "lowest_mixture_of_other_formulas": [{"formula": "Pd2TiAl", "space_group": "Fm-3m", "share_of_atoms": 0.667, "formation_energy_eV_per_atom": -0.774, "structure_is_from": "the Materials Project"}, {"formula": "Ti2Pd", "space_group": "I4/mmm", "share_of_atoms": 0.167, "formation_energy_eV_per_atom": -0.453, "structure_is_from": "the Materials Project"}, {"formula": "TiPdAl", "space_group": "P6_3/mmc", "share_of_atoms": 0.167, "formation_energy_eV_per_atom": -0.691, "structure_is_by_analogy": true}], "energy_above_that_mixture_meV_per_atom": 10}, "structure": {"cell": {"a": 7.873, "b": 4.232, "c": 8.234, "beta": 95.33}, "sites": [["Ti", "2a", 0, 0, 0], ["Ti", "4i", 0.3256, 0, 0.4322], ["Pd", "4i", 0.0057, 0, 0.6725], ["Pd", "4i", 0.337, 0, 0.0974], ["Al", "4i", 0.3366, 0, 0.7778]], "relaxed_in": "r²SCAN", "before_relaxation": {"source": "a calculated one from the Alexandria database", "space_group": "C2/m", "cell": {"a": 7.85, "b": 4.283, "c": 8.281, "beta": 94.93}, "sites": [["Ti", "2a", 0, 0, 0], ["Ti", "4i", 0.3286, 0, 0.4309], ["Pd", "4i", 0.0044, 0, 0.6705], ["Pd", "4i", 0.3374, 0, 0.0967], ["Al", "4i", 0.3357, 0, 0.7764]]}}, "notes_on_the_results": {"notes": ["The relaxed crystal is itself among the listed phases, one from Alexandria.", "Against the structure on which the magnetic orders were first compared, the lowest one's relaxation strains the crystal by up to 5.3% and shifts atoms by up to 0.05 Å."]}, "run_times": {"relaxation_and_ground_state": ["The learned potential PET-MAD, first guess at the structure, which DFT may not use (9 atoms): 10 s on 4 vCPUs (AMD EPYC).", "r²SCAN single point, 2 runs (9 atoms): 12 s (72 k-points, spin-polarised) and 12 s (324 k-points, light settings) on 4 vCPUs (AMD EPYC).", "r²SCAN single point, 30 runs (spin-polarised): from 9 s (9 atoms, 324 k-points, light settings) to 41 s (18 atoms, 336 k-points) on 16 vCPUs (AMD EPYC), summing to 10 min.", "r²SCAN relaxation, 11 runs (spin-polarised): from 43 s (9 atoms, 300 k-points, 8 steps) to 3.0 min (18 atoms, 160 k-points, 9 steps) on 16 vCPUs (AMD EPYC), summing to 15 min.", "r²SCAN single point, 4 runs (spin-polarised, light settings): from 48 s (18 atoms, 162 k-points) to 83 s (9 atoms, 324 k-points) on 16 vCPUs (AMD EPYC), summing to 4.5 min.", "r²SCAN single point with band energies (18 atoms, 384 k-points, bands at 388 k-points, spin-polarised): 2.1 min on 16 vCPUs (AMD EPYC).", "Together these used 8.5 vCPU-hours."]}}